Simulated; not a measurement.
{"defect": "interstitial O", "place": "0.4 Å into the monolayer WSe₂ from interface 1, monolayer WSe₂ under amorphous Al₂O₃", "stack": "amorphous Al₂O₃ on monolayer WSe₂", "series": ["interstitial O in a stack of amorphous Al₂O₃ on monolayer WSe₂, by its depth at interface 1, monolayer WSe₂ under amorphous Al₂O₃"], "model": "The clean cell has 220 atoms and is 13.2 × 11.4 Å in the plane. It repeats 6 Å of monolayer WSe₂ and 13 Å of amorphous Al₂O₃, with no vacuum. The periodic stack alternates unstrained monolayer WSe₂ with amorphous Al₂O₃, whose outermost O atoms are 11 Å apart, across van der Waals gaps. The oxide's faces have 2.7 H atoms per nm², in six hydroxyl groups and one water molecule that is bound to Al. The oxide was melted and quenched alone, between flat walls, on the learned potential NEP89, and then annealed on the learned potential PET-MAD, while a restraint kept the film from polarising along the normal. This one was chosen from 8 that r²SCAN+rVV10 relaxed, by their energies, gaps, built-in fields and odd coordinations. r²SCAN+rVV10 aged it by keeping whichever of 126 local disturbances lowered it, and relaxed its atoms and its period. It is one model of many possible local structures.", "method": "Plane-wave PAW DFT in our DFT code, with waves that fade out about a cutoff of 510 eV and end at 561, the one k-point (¼, ¼, ¼) and 0.01 eV of Gaussian smearing. The meta-GGA r²SCAN and the screened hybrid HSE06 each relaxed all the atoms, at a fixed lattice. In this stack r²SCAN has rVV10 and HSE06 has D3(BJ), and the others have no dispersion. In the model that corrects for periodic images, the sheet has its bulk crystal's permittivities over one layer's spacing, and a further 0.6 Å of vacuum, with smoothed edges, parts it from the insulator on each side. That width was fitted to the far atoms' potentials in 58 charged states of such stacks with glasses, and in five with h-BN. The learned potential PET-MAD, which knows no charge, relaxed 78 starts near this site and proposed 29 forms. Rough neutral single points, and then the relaxed states' orbitals, suggested which charges could be stable with the Fermi level between about -0.3 and 2.0 eV on HSE06's scale below. No charge past ±4 was tried, nor past ±2 in a cell that differs from the clean one only by an O atom or an added H. r²SCAN relaxed the likeliest forms, and some that were built by rule, with the charge +1, 0, −1 or −2. In each charge that it held, it also relaxed any new form among the lowest two that another learned potential found from those forms and 32 or more distortions. That search had two rounds, whose starts and forms are counted together, repeats included. The second had more and other distortions, and handed up to twice as many forms to r²SCAN. HSE06 relaxed the lowest of them and further starts, with the charge +1, 0, −1 or −2. Each charge's lowest state was then solved again, in every functional, with a free spin and a search for lower electronic states. A charge counts only if it stays at the defect. Its periodic images are removed by this study's own solution of Komsa and Pasquarello's model, with a Gaussian charge and a fitted dipole between layers of calculated permittivity, lined up at the far atoms. As a check, HSE06 relaxed each state again in a cell of twice the area, without that search. A layer's band edges are calculated apart, in the same functional on a k-mesh, and lined up by the potential at its inner atoms. They are the bulk material's, and lack a thin layer's confinement, though a monolayer's are those of the lone sheet. A crystal's have r²SCAN's shift from spin–orbit coupling, which nothing else has, and a glass's lie in the tails of its bands. No energy has vibrations or temperature.", "known_errors": "Against 10 measured levels of dangling bonds at Si and SiC under SiO₂, HSE06 was 0.58 eV off on average (28% of the gap). That failed our check, as it did no better between like cases than predicting no change. On Si its +1/0 levels were on average 0.31 eV too low (28%), and its 0/−1 levels 0.13 eV too high (12%). On SiC those of a C adatom over a second-layer C, which may not be the measured centre, were 2.01 eV too high (62%). Against 46 measured levels of main-group defects in bulk crystals, placed in the middle of such stacks' channels, HSE06 gave a value for 43, and was 0.13 eV off on average (7% of the gap). That missed our marks, but beat predicting no change between like cases. Against 24 measured levels of transition metals placed likewise, HSE06 was 0.18 eV off on average (13% of the gap). That passed our check. Against 9 measured levels in insulators, which are less surely assigned, HSE06 gave a value for 7, and was 0.54 eV off on average (8% of the insulator's calculated gap), mostly too low. That missed our marks, but beat predicting no change between like cases. Against 36 measured valence offsets at insulators, HSE06 was 0.73 eV off on average (36% of their size), mostly too low. That missed our marks, but beat predicting no change between like cases. HSE06's isotropic hyperfine couplings were a median of 22% from 9 measured ones. That missed our marks, but beat predicting no change between like cases. A 4×4 k-mesh moved r²SCAN's formation energies of seven defects by up to 0.03 eV (about 1%) in a stack on Si that is 12 Å wide, and a Si vacancy's by 0.18 eV (about 5%) in one of 11 Å. The search for forms had one round unless the method says two, and it can miss a lower one, above all in a glass. After one round, a harder search put some charge over 0.1 eV lower in r²SCAN in 18 of 70 random defects, by 0.55 eV on average (19% of those formation energies) and up to 1.3. After two, a third round did so in 8 of 50 others, by 0.47 eV on average (23% of those formation energies) and up to 1.0. A state with fewer than two unpaired electrons had our DFT code's light search for lower electronic states, and its standard one lowered none of 180 such states. In 139 defects, VASP's r²SCAN levels on the same structures differed by 0.02 eV on average (0.8% of the first layer's HSE06 gap).", "notes": ["In HSE06's charge 0 and −1 the whole sheet has slid along the film, as only so small a cell allows. That is in its energy.", "In HSE06's charge 0 and −1 the atoms that have moved or rebonded reach nearly or right across the cell, so that form may need its own periodic images. ", "In HSE06 the far atoms' potential fits the model of charge −2 poorly, so its correction is less sure."], "conventions": "Edges, levels and orbitals count from each functional's own valence edge of monolayer WSe₂, where that layer comes nearest to the defect. A formation energy has the Fermi level there, and exchanges atoms with O₂ molecules. Atoms keep their numbers in the clean stack. The near atoms' places count from the defect's centre, with z across the layers. Each is at its periodic image nearest that, so a bond may cross the cell's edge. An IAO charge is an atom's charge in our DFT code's intrinsic atomic orbitals. A distortion leaves out any shift of the whole sheet against the film.", "band_edges_eV": {"HSE06": {"monolayer WSe₂": {"valence": 0.0, "conduction": 1.75}, "amorphous Al₂O₃": {"valence": -2.42, "conduction": 3.02}}, "HISS": {"monolayer WSe₂": {"valence": 0.0, "conduction": 1.82}, "amorphous Al₂O₃": {"valence": -3.02, "conduction": 3.49}}, "TASK": {"monolayer WSe₂": {"valence": 0.0, "conduction": 1.49}, "amorphous Al₂O₃": {"valence": -1.91, "conduction": 4.21}}, "r²SCAN": {"monolayer WSe₂": {"valence": 0.0, "conduction": 1.41}, "amorphous Al₂O₃": {"valence": -1.76, "conduction": 2.53}}}, "lowest held charges as the Fermi level rises through the gap of monolayer WSe₂": {"HSE06": ["0", "−2"], "HISS": ["0", "−2"], "TASK": ["0", "−2"], "r²SCAN": ["0", "−2"]}, "charge_transition_levels": [{"charges": "0/−1", "eV": {"HSE06": 1.19, "HISS": 1.25, "TASK": 1.2, "r²SCAN": 0.89}, "against monolayer WSe₂": {"in the gap": ["HSE06", "HISS", "TASK", "r²SCAN"]}, "in_HSE06": {"both_charges_can_be_the_lowest": false, "mass_weighted_distortion_angstrom_root_u": 5.7, "from the edges of monolayer WSe₂, eV": {"over_valence": 1.19, "under_conduction": 0.56}, "from the edges of amorphous Al₂O₃, eV": {"over_valence": 3.61, "under_conduction": 1.83}, "at the fixed atoms of charge −1": {"vertical_level_eV": 0.29, "relaxation_energy_eV": 0.9}}}, {"charges": "0/−2", "eV": {"HSE06": 0.65, "HISS": 0.69, "TASK": 0.53, "r²SCAN": 0.38}, "against monolayer WSe₂": {"in the gap": ["HSE06", "HISS", "TASK", "r²SCAN"]}, "in_HSE06": {"both_charges_can_be_the_lowest": true, "mass_weighted_distortion_angstrom_root_u": 14.3, "note": "The two charges differ in their bonds, so the distortion and any relaxation energy include that rebonding, which may have a barrier.", "from the edges of monolayer WSe₂, eV": {"over_valence": 0.65, "under_conduction": 1.09}, "from the edges of amorphous Al₂O₃, eV": {"over_valence": 3.08, "under_conduction": 2.36}}}, {"charges": "−1/−2", "eV": {"HSE06": 0.12, "HISS": 0.13, "TASK": -0.14, "r²SCAN": -0.12}, "against monolayer WSe₂": {"in the gap": ["HSE06", "HISS"], "under the valence edge": ["TASK", "r²SCAN"]}, "in_HSE06": {"both_charges_can_be_the_lowest": false, "mass_weighted_distortion_angstrom_root_u": 12.6, "note": "The two charges differ in their bonds, so the distortion and any relaxation energy include that rebonding, which may have a barrier.", "from the edges of monolayer WSe₂, eV": {"over_valence": 0.12, "under_conduction": 1.63}, "from the edges of amorphous Al₂O₃, eV": {"over_valence": 2.54, "under_conduction": 2.9}, "at the fixed atoms of charge −1": {"vertical_level_eV": 1.66, "relaxation_energy_eV": 1.54}}}], "U = E(q+1) + E(q−1) − 2E(q), in eV, by q": {"−1": {"HSE06": -1.07, "HISS": -1.11, "TASK": -1.34, "r²SCAN": -1.01}}, "charge_states": [{"charge": "0", "formation_energy_eV": {"HSE06": -0.76, "HISS": -0.64, "r²SCAN": -0.85}, "in_HSE06": {"net_spin_moment_mu_B": 0, "atoms": [{"atom": "O221", "bonds_angstrom": {"Se30": 1.679, "Al106": 1.74}, "bond_angles_degrees": [150.3], "iao_charge": -0.84}, {"atom": "Al106", "bonds_angstrom": {"O147": 1.725, "O221": 1.74, "O184": 1.796, "O156": 1.832}, "bond_angles_degrees": [90.2, 101.8, 105.0, 109.7, 118.9, 129.4], "iao_charge": 1.36, "iao_charge_in_the_clean_stack": 1.32}, {"atom": "O116", "bonds_angstrom": {"Al78": 1.708, "Al92": 1.737}, "bond_angles_degrees": [108.3], "iao_charge": -0.99, "iao_charge_in_the_clean_stack": -0.92}, {"atom": "O191", "bonds_angstrom": {"Al78": 1.832, "Al109": 1.848, "Al110": 1.857}, "bond_angles_degrees": [90.0, 111.1, 157.8], "iao_charge": -0.91, "iao_charge_in_the_clean_stack": -0.87}], "new_bonds_angstrom": {"Se30–O221": 1.68, "Al98–O114": 2.12, "Al106–O156": 1.83, "Al106–O221": 1.74}, "broken_bonds_angstrom": {"Al106–O116": 3.32, "Al106–O191": 3.03}, "largest_move_of_a_host_atom_angstrom": {"within 5 Å": 1.19, "beyond": 1.07}, "included_correction_for_periodic_images_eV": -0.05, "near_atoms_angstrom": {"O221": [0.0, 0.0, 0.0], "Se30": [0.3, -0.19, -1.64], "Al106": [0.4, -0.33, 1.66], "O147": [-1.12, -0.8, 2.31], "O156": [1.18, 1.21, 2.27], "O184": [1.99, -1.17, 1.74], "Se33": [-1.31, 2.66, -1.37], "Se18": [-2.96, -0.23, -1.36], "W41": [0.34, 1.8, -3.06], "Se4": [1.99, 2.66, -1.35], "W29": [-1.4, -1.23, -3.07], "Se46": [-1.32, -3.08, -1.38], "Al65": [2.71, 0.32, 2.52], "Al98": [-2.28, 0.3, 3.0], "O116": [-0.97, -3.35, 1.63], "W1": [2.11, -1.23, -2.98], "Se2": [3.69, -0.22, -1.3], "Al92": [-2.26, -2.42, 2.34], "Al109": [2.52, -2.72, 2.59], "O191": [1.09, -2.43, 3.73], "Al78": [0.14, -3.74, 2.87], "Al110": [1.54, -1.24, 5.08]}}, "higher_forms_without_the_electronic_search": {"r²SCAN": [{"eV_higher": 1.08, "net_spin_moment_mu_B": 0, "new_bonds_angstrom": {"Se18–O221": 1.67, "Al92–O221": 1.95, "Al98–O114": 2.12}}, {"eV_higher": 1.34, "net_spin_moment_mu_B": 0, "new_bonds_angstrom": {"Se33–O221": 1.65}}, {"eV_higher": 1.9, "net_spin_moment_mu_B": 0, "new_bonds_angstrom": {"Al51–O175": 1.87, "Al85–O114": 1.93, "Al98–O221": 1.8, "Al106–O221": 1.75, "O147–O221": 1.54}, "broken_bonds_angstrom": {"Al51–O172": 2.54, "Al106–O147": 2.67}}]}}, {"charge": "−1", "formation_energy_eV": {"HSE06": 0.43, "HISS": 0.61, "r²SCAN": 0.04}, "in_HSE06": {"net_spin_moment_mu_B": 1, "atoms": [{"atom": "O221", "bonds_angstrom": {"Al106": 1.721, "Se30": 1.836}, "bond_angles_degrees": [121.9], "iao_charge": -0.87}, {"atom": "W1", "bonds_angstrom": {"Se3": 2.501, "Se31": 2.505, "Se16": 2.507, "Se15": 2.517, "Se2": 2.526, "Se30": 2.646}, "iao_charge": 0.28, "iao_charge_in_the_clean_stack": 0.32}, {"atom": "Al106", "bonds_angstrom": {"O221": 1.721, "O147": 1.733, "O184": 1.81, "O156": 1.845}, "bond_angles_degrees": [89.2, 102.8, 105.8, 112.9, 119.8, 125.3], "iao_charge": 1.34, "iao_charge_in_the_clean_stack": 1.32}, {"atom": "O116", "bonds_angstrom": {"Al78": 1.705, "Al92": 1.731}, "bond_angles_degrees": [109.1], "iao_charge": -0.98, "iao_charge_in_the_clean_stack": -0.92}, {"atom": "O191", "bonds_angstrom": {"Al78": 1.828, "Al110": 1.842, "Al109": 1.863}, "bond_angles_degrees": [90.0, 111.5, 157.9], "iao_charge": -0.91, "iao_charge_in_the_clean_stack": -0.87}], "new_bonds_angstrom": {"Se30–O221": 1.84, "Al98–O114": 2.09, "Al106–O156": 1.84, "Al106–O221": 1.72}, "broken_bonds_angstrom": {"Al106–O116": 3.37, "Al106–O191": 3.08}, "largest_move_of_a_host_atom_angstrom": {"within 5 Å": 1.24, "beyond": 0.99}, "hirshfeld_spins": {"W1": 0.44, "O221": 0.23, "Se30": 0.19}, "hyperfine_couplings_MHz": [{"atom": "Se30", "isotope": "Se-77", "isotropic": 1753.5, "principal_values": [1636.8, 1743.4, 1880.2]}, {"atom": "O221", "isotope": "O-17", "isotropic": -73.3, "principal_values": [-158.7, -31.6, -29.5]}, {"atom": "W1", "isotope": "W-183", "isotropic": 80.5, "principal_values": [53.3, 76.2, 112.0]}, {"atom": "Se31", "isotope": "Se-77", "isotropic": -13.7, "principal_values": [-33.5, -19.6, 12.1]}], "localised_orbitals": [{"eV": 0.29, "spin": "up", "filling": 1.0, "share_on_the_near_atoms": 0.44, "largest_shares": {"W1": 0.27, "Se30": 0.2, "O221": 0.16}}, {"eV": 1.71, "spin": "down", "filling": 0.0, "share_on_the_near_atoms": 0.46, "largest_shares": {"W1": 0.23, "O221": 0.16, "Se30": 0.16}}], "included_correction_for_periodic_images_eV": 0.1, "near_atoms_angstrom": {"O221": [-0.26, 0.17, 0.08], "Se30": [0.71, -0.36, -1.38], "Al106": [0.23, -0.21, 1.68], "O184": [1.81, -1.08, 1.75], "O147": [-1.25, -0.76, 2.41], "O156": [1.06, 1.3, 2.33], "Se18": [-2.56, -0.41, -1.39], "Se33": [-0.89, 2.5, -1.37], "W29": [-0.91, -1.35, -3.03], "W41": [0.76, 1.54, -3.01], "Al65": [2.56, 0.38, 2.52], "Se46": [-0.87, -3.25, -1.39], "Se4": [2.43, 2.47, -1.36], "O116": [-1.13, -3.3, 1.66], "Al98": [-2.43, 0.35, 3.03], "Al92": [-2.4, -2.35, 2.37], "W1": [2.48, -1.36, -3.08], "Se15": [2.43, -3.23, -1.39], "Se2": [4.08, -0.4, -1.38], "Al109": [2.39, -2.65, 2.54], "O191": [0.98, -2.4, 3.73], "Al78": [0.01, -3.69, 2.86], "Se31": [0.76, -0.4, -4.63], "Al110": [1.42, -1.2, 5.06], "Se16": [2.44, -3.26, -4.72], "Se3": [4.12, -0.38, -4.69]}}, "higher_forms_without_the_electronic_search": {"r²SCAN": [{"eV_higher": 0.2, "net_spin_moment_mu_B": 1, "new_bonds_angstrom": {"Se30–O221": 1.87, "Al106–O221": 1.73}, "broken_bonds_angstrom": {"Al106–O191": 2.69}}]}}, {"charge": "−2", "formation_energy_eV": {"HSE06": 0.55, "HISS": 0.74, "r²SCAN": -0.08}, "in_HSE06": {"net_spin_moment_mu_B": 0, "atoms": [{"atom": "O221", "bonds_angstrom": {"Al106": 1.732, "Al98": 1.787}, "bond_angles_degrees": [96.1], "iao_charge": -1.0}, {"atom": "Al74", "bonds_angstrom": {"O176": 1.756, "O197": 1.767, "O167": 1.807, "O193": 1.844}, "bond_angles_degrees": [90.4, 91.1, 95.0, 116.0, 119.4, 134.4], "iao_charge": 1.34, "iao_charge_in_the_clean_stack": 1.32}, {"atom": "O152", "bonds_angstrom": {"Al96": 1.83, "Al63": 1.851, "Al59": 1.907}, "bond_angles_degrees": [95.4, 126.4, 133.3], "iao_charge": -0.9, "iao_charge_in_the_clean_stack": -0.87}, {"atom": "O200", "bonds_angstrom": {"Al66": 1.686, "Al88": 1.687}, "bond_angles_degrees": [126.7], "iao_charge": -0.93, "iao_charge_in_the_clean_stack": -0.88}, {"atom": "Al94", "bonds_angstrom": {"O174": 1.781, "O208": 1.847, "O193": 1.884, "O147": 1.888, "O211": 1.917}, "iao_charge": 1.33, "iao_charge_in_the_clean_stack": 1.33}, {"atom": "O142", "bonds_angstrom": {"Al49": 1.791, "Al50": 1.81, "Al100": 1.811}, "bond_angles_degrees": [93.4, 125.4, 128.9], "iao_charge": -0.91, "iao_charge_in_the_clean_stack": -0.87}, {"atom": "Al100", "bonds_angstrom": {"O177": 1.761, "O158": 1.77, "O160": 1.784, "O142": 1.811}, "bond_angles_degrees": [88.2, 97.0, 98.6, 106.3, 111.4, 147.2], "iao_charge": 1.37, "iao_charge_in_the_clean_stack": 1.34}, {"atom": "O169", "bonds_angstrom": {"Al90": 1.704, "Al71": 1.729}, "bond_angles_degrees": [116.7], "iao_charge": -0.93, "iao_charge_in_the_clean_stack": -0.89}], "new_bonds_angstrom": {"Al74–O193": 1.84, "Al94–O147": 1.89, "Al98–O114": 2.21, "Al98–O221": 1.79, "Al106–O221": 1.73}, "broken_bonds_angstrom": {"Al74–O152": 2.69, "Al74–O200": 3.22, "Al94–O142": 2.73, "Al100–O169": 2.61, "Al106–O191": 2.73}, "largest_move_of_a_host_atom_angstrom": {"within 5 Å": 1.08, "beyond": 0.63}, "included_correction_for_periodic_images_eV": 0.28, "near_atoms_angstrom": {"O221": [-1.2, 0.04, 0.91], "Se30": [0.39, -0.74, -1.29], "Al106": [-0.08, -1.03, 1.7], "O184": [1.72, -1.04, 1.72], "Se33": [-1.28, 2.15, -1.22], "W41": [0.37, 1.2, -2.88], "Se4": [2.02, 2.15, -1.22], "Al98": [-2.09, 0.5, 2.38], "O156": [1.47, 1.77, 2.25], "Se18": [-2.94, -0.73, -1.26], "O116": [-0.75, -2.78, 1.68], "O147": [-1.14, -0.85, 3.15], "Al65": [2.52, 0.48, 2.4], "W29": [-1.28, -1.66, -2.92], "O176": [-1.08, 1.95, 3.04], "W1": [2.04, -1.67, -2.92], "Se2": [3.68, -0.72, -1.26], "Se46": [-1.3, -3.57, -1.28], "Al63": [0.61, 3.22, 2.64], "O193": [-2.58, 0.48, 4.5], "Al74": [-1.47, 1.92, 4.76], "Al94": [-1.77, -1.17, 4.9], "O208": [-2.23, -2.78, 4.13], "O174": [-0.17, -0.85, 5.63], "O152": [0.43, 3.8, 4.39], "O167": [-2.76, 3.16, 4.52], "O197": [-0.17, 1.7, 5.93], "Al59": [1.14, 2.95, 5.94], "Al50": [-1.83, -4.25, 5.06], "O211": [-3.18, -1.14, 6.2], "O142": [-1.2, -3.32, 6.49], "Al96": [0.28, 5.45, 5.15], "Al49": [0.51, -3.26, 7.02], "O158": [-3.46, -4.27, 6.02], "Al88": [-2.52, 2.04, 7.86], "O200": [-1.64, 3.45, 7.59], "Al100": [-2.69, -3.63, 7.48], "Al66": [-2.26, 4.94, 7.09], "O177": [-2.54, -2.29, 8.6], "O160": [-2.43, -5.19, 8.29], "O169": [-4.97, -3.21, 8.66], "Al71": [-4.71, -3.05, -8.93], "Al90": [-6.51, -2.76, 8.08]}}, "change of HSE06's formation energy in a cell of twice the area, eV": 0.13, "higher_forms_without_the_electronic_search": {"HSE06": [{"eV_higher": 0.12, "net_spin_moment_mu_B": 0, "new_bonds_angstrom": {"Al74–O193": 1.87, "Al94–O147": 1.96, "Al98–O114": 1.99, "Al98–O221": 1.8, "Al106–O156": 1.88, "Al106–O221": 1.73}, "broken_bonds_angstrom": {"Al74–O152": 2.63, "Al74–O200": 3.17, "Al94–O142": 2.77, "Al100–O169": 2.67, "Al106–O116": 3.21, "Al106–O191": 3.1}}], "r²SCAN": [{"eV_higher": 0.11, "net_spin_moment_mu_B": 0, "new_bonds_angstrom": {"Al74–O193": 1.87, "Al94–O147": 1.97, "Al98–O114": 1.99, "Al98–O221": 1.81, "Al106–O156": 1.89, "Al106–O221": 1.73}, "broken_bonds_angstrom": {"Al74–O152": 2.63, "Al74–O200": 3.19, "Al94–O142": 2.76, "Al100–O169": 2.6, "Al106–O116": 3.18, "Al106–O191": 3.08}}, {"eV_higher": 0.22, "net_spin_moment_mu_B": 0, "new_bonds_angstrom": {"Al94–O147": 1.83, "Al98–O221": 1.8, "Al106–O221": 1.74}, "broken_bonds_angstrom": {"Al92–O147": 2.89, "Al94–O142": 2.89, "Al100–O169": 2.55, "Al106–O191": 2.81}}, {"eV_higher": 0.5, "net_spin_moment_mu_B": 0, "new_bonds_angstrom": {"Se30–Al106": 2.58, "Al69–O147": 1.92, "Al78–O208": 2.06, "Al85–O114": 1.77, "Al98–O221": 1.72, "Al106–O221": 1.65}, "broken_bonds_angstrom": {"Al74–O200": 2.97, "Al95–O150": 2.63, "Al104–O138": 2.61, "Al106–O147": 3.59, "Al106–O191": 2.84, "Al111–O183": 2.48}}, {"eV_higher": 0.94, "net_spin_moment_mu_B": 0, "new_bonds_angstrom": {"Al87–O205": 2.03, "Al98–O114": 2.07, "Al106–O156": 1.88, "Al106–O221": 1.67}, "broken_bonds_angstrom": {"Al49–O164": 2.61, "Al106–O116": 3.49, "Al106–O191": 3.23, "Al110–O205": 2.61}}, {"eV_higher": 1.41, "net_spin_moment_mu_B": 0, "new_bonds_angstrom": {"Al106–O221": 1.68}, "broken_bonds_angstrom": {"Al106–O191": 2.87}}]}}], "to_add_to_HSE06's_formation_energies_eV": {"with O from amorphous Al₂O₃ that is in equilibrium with the element Al": 5.04}, "charges_tried_and_not_held": {"HSE06": {"+1": "a hole lay in the stack's own filled states, wholly or in part"}, "r²SCAN": {"+1": "a hole lay in the stack's own filled states, wholly or in part"}}, "agreement_of_the_functionals": {"formation_energies_of_one_sign": "2 of 3"}, "run_times": ["r²SCAN relaxation in our DFT code (220 atoms): 133 s on 16 vCPUs (AMD EPYC).", "search of the defect's forms with the learned potential PET-MAD, 2 runs (221 atoms): 221 to 398 s each on 16 vCPUs (AMD EPYC, Intel Xeon).", "r²SCAN single point with a search for lower states in our DFT code (220 atoms): 331 s on 16 vCPUs (AMD EPYC).", "r²SCAN rough single points on the proposed forms in our DFT code, 8 runs (221 atoms): 79 to 142 s each on 16 vCPUs (AMD EPYC 9755, Intel Xeon 6975P-C).", "r²SCAN relaxation in our DFT code, 28 runs (220 to 221 atoms): 16 to 30 s each on one H100.", "relaxations with a learned potential, and not DFT, 6 runs (221 atoms): 7 to 18 s each on one shared H100.", "r²SCAN single point with a search for lower states in our DFT code, 3 runs (221 atoms): 15 to 19 s each on one H100.", "HSE06 relaxation in our DFT code, 2 runs (220 to 440 atoms): 34 to 50 s each on one H200.", "HSE06 single point with a search for lower states in our DFT code (220 atoms): 45 s on one H200.", "HSE06 relaxation in our DFT code, 10 runs (221 to 441 atoms): 22 to 132 s each on one H100.", "HSE06 single point with a search for lower states in our DFT code, 5 runs (221 atoms): 40 to 47 s each on one H100.", "HISS single point with a search for lower states in our DFT code, 4 runs (220 to 221 atoms): 61 to 72 s each on one H100.", "TASK single point with a search for lower states in our DFT code, 3 runs (221 atoms): 15 to 20 s each on one H100.", "TASK single point with a search for lower states in our DFT code (220 atoms): 304 s on 16 vCPUs (AMD EPYC)."]}